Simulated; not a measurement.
{"series": "recombinative desorption, as the cover of the other sites changes (reaction: Cl* + H* → HCl(g); crystal: Si; face: (001)-2×1; a guest atom: with one Sb atom in the nearest like top site that isn't bonded to the site; at neighbouring atoms of two dimers in one row (Si–Cl and Si–H))", "what_changes": "the cover of the other sites", "about": "These values are gathered from the members' own records, and the series may have further members that aren't given here. A pair of members is compared in the methods that have both. The methods disagree on it if two put it in opposite orders, each by more than any stated margin, and it's otherwise too close to tell if one is within that margin. Signs are counted likewise. A percentage is null where the mean size is within the margin. Agreement between methods doesn't show that they're right.", "quantities": [{"quantity": "the reaction energy, in eV", "methods_and_checks": ["Plane-wave PAW DFT on slabs in the DFT code, with no zero-point terms. A learned potential proposed the structures, r²SCAN+rVV10 converged them, and any other method is a single point on those. This sort of step missed our check against measurements. Against 6 measured barriers to the desorption of H₂ from Si, Ge and diamond, and of HCl and HBr from Ge, with zero-point terms added and the lowest of our mechanisms for each, r²SCAN+rVV10 was off by 0.33 eV on average (15% of their mean size), and too high in 4. On the same structures the error was 0.34 eV (15%) in HSE06-D3(BJ), 0.43 eV (19%) in rev-vdW-DF2, 0.49 eV (21%) in RPBE. Of 8 differences over 0.3 eV between those cases, r²SCAN+rVV10 had the right sign in 8, and was off by 0.63 eV (39%) on average. Most of the references rest on desorption peaks with an assumed prefactor, and are uncertain by about 15%. The largest misses, on diamond, are each for one mechanism. RPBE has no dispersion term, so can put a state that dispersion binds, as it does a large adsorbed molecule, far too high. The methods' agreement is therefore also counted without it."], "members": [{"member": "H", "r²SCAN+rVV10": 3.17, "HSE06-D3(BJ)": 3.16, "rev-vdW-DF2": 3.1, "RPBE": 2.75}, {"member": "none", "r²SCAN+rVV10": 2.87, "HSE06-D3(BJ)": 2.77, "rev-vdW-DF2": 2.44, "RPBE": 2.1}], "agreement": {"margin": 0.03, "all methods but RPBE": {"on_each_member's_sign": {"agree": 2, "disagree": 0}, "on_each_pair's_order": {"agree": 1, "disagree": 0}}, "all methods": {"on_each_member's_sign": {"agree": 2, "disagree": 0}, "on_each_pair's_order": {"agree": 1, "disagree": 0}}, "HSE06-D3(BJ) against r²SCAN+rVV10": {"on_each_member's_sign": {"agree": 2, "disagree": 0}, "on_each_pair's_order": {"agree": 1, "disagree": 0}, "mean_difference": -0.055, "mean_absolute_difference_as_percent_of_the_mean_size": 1.8, "mean_absolute_difference_in_changes_between_members_as_percent_of_their_mean_size": 30.0}, "rev-vdW-DF2 against r²SCAN+rVV10": {"on_each_member's_sign": {"agree": 2, "disagree": 0}, "on_each_pair's_order": {"agree": 1, "disagree": 0}, "mean_difference": -0.25, "mean_absolute_difference_as_percent_of_the_mean_size": 8.3, "mean_absolute_difference_in_changes_between_members_as_percent_of_their_mean_size": 120.0}, "RPBE against r²SCAN+rVV10": {"on_each_member's_sign": {"agree": 2, "disagree": 0}, "on_each_pair's_order": {"agree": 1, "disagree": 0}, "mean_difference": -0.595, "mean_absolute_difference_as_percent_of_the_mean_size": 19.7, "mean_absolute_difference_in_changes_between_members_as_percent_of_their_mean_size": 116.7}}}]}